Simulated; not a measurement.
{"formula": "Bi7Ta3O18", "space_group": "C2/m", "property": "Seebeck coefficient against doping and temperature", "of": {"carriers": "holes"}, "method": {"name": "Boltzmann equation at a constant relaxation time, on HSE06's bands without spin–orbit coupling", "program": "The DFT code and BoltzTraP2 26.3.1", "known_error": "In our only tests with gaps over 1 eV in r²SCAN, on three oxides and TiCoSb, whose gaps reach 2.2 eV, it fell short of all 14 measured coefficients, typically by a third. Those tests were with spin–orbit coupling. Our tests had bands that were fitted to HSE06's levels at fewer k-points. Our checks add no k-points between the lines that a note describes, so a value can occasionally be off by several times what they show, above all where many bands cross near an edge, as in a supercell."}, "notes": ["Each mass is that of one parabolic band with as many holes and the same conductivity or Seebeck coefficient.", "While one sign of carrier conducts, the coefficient depends on how the relaxation time changes with energy, and not on its length. The second set of values has scattering in proportion to the density of states, which in doped crystals missed measurements by more, nearly always falling short, and sometimes had the wrong sign.", "The highest power factor is sought among the dopings of 10¹⁷ to 10²¹ per cm³ that give the coefficient the carriers' own sign, and leave the Fermi level within 0.5 eV of the gap.", "Doping only moves the Fermi level in the static crystal's bands, which is crude at 10²¹ per cm³. Phonon drag and polarons are left out, and whether the crystal can be so doped or so heated isn't calculated.", "The remaining notes are on the crystal's structure and ground state.", "With spin–orbit coupling a gap in r²SCAN is usually too narrow, so it needn't be nearer the real one than the gap without."], "caution": "Some of these results are doubtful; see the notes after them.", "structure": {"cell": {"a": 32.29, "b": 7.612, "c": 6.66, "beta": 93.68}, "sites": [["Bi", "4i", 0.0514, 0, 0.1481], ["Bi", "4i", 0.1467, 0, 0.8189], ["Bi", "4i", 0.2482, 0, 0.5236], ["Bi", "4i", 0.3387, 0, 0.1873], ["Bi", "4i", 0.4441, 0, 0.9041], ["Bi", "8j", 0.1454, 0.2476, 0.3386], ["Ta", "4e", 0.25, 0.25, 0], ["Ta", "8j", 0.0563, 0.2498, 0.6154], ["O", "4h", 0, 0.2228, 0.5], ["O", "4i", 0.0686, 0, 0.5549], ["O", "4i", 0.1159, 0, 0.1639], ["O", "4i", 0.1689, 0, 0.5078], ["O", "4i", 0.2652, 0, 0.9594], ["O", "4i", 0.3169, 0, 0.5115], ["O", "4i", 0.3811, 0, 0.9289], ["O", "4i", 0.4516, 0, 0.3316], ["O", "8j", 0.0515, 0.1981, 0.8923], ["O", "8j", 0.0719, 0.2887, 0.3142], ["O", "8j", 0.1191, 0.2904, 0.642], ["O", "8j", 0.1902, 0.2038, 0.921], ["O", "8j", 0.2396, 0.2012, 0.2851]], "relaxed_in": "r²SCAN", "starting_structure": "a calculated one from the Materials Project"}, "values": {"net_doping_per_cm3": [1e+18, 1e+19, 1e+20, 1e+21], "seebeck_coefficient_microvolt_per_K": {"300 K": [599, 401, 205, 34], "600 K": [657, 459, 261, 73], "900 K": [690, 491, 293, 97]}, "seebeck_coefficient_with_scattering_by_density_of_states_microvolt_per_K": {"300 K": [579, 382, 191, 23], "600 K": [642, 444, 246, 53], "900 K": [672, 474, 275, 75]}, "seebeck_coefficient_by_axis_microvolt_per_K": {"best conducting": {"300 K": [600, 401, 204, 33], "600 K": [654, 455, 256, 59], "900 K": [680, 481, 282, 78]}, "second": {"300 K": [623, 425, 227, 39], "600 K": [680, 482, 283, 110], "900 K": [721, 522, 324, 137]}, "third": {"300 K": [543, 345, 151, 22], "600 K": [618, 420, 225, 88], "900 K": [679, 481, 286, 131]}}, "conductivity_over_relaxation_time_1e18_per_ohm_m_s": {"300 K": [0.0094, 0.094, 0.9, 6.0], "600 K": [0.0077, 0.077, 0.74, 5.6], "900 K": [0.0063, 0.063, 0.61, 4.7]}, "conductivity_over_relaxation_time_by_axis_1e18_per_ohm_m_s": {"best conducting": {"300 K": [0.021, 0.21, 2.0, 14], "600 K": [0.017, 0.17, 1.6, 12], "900 K": [0.013, 0.13, 1.3, 9.4]}, "second": {"300 K": [0.0051, 0.051, 0.52, 3.8], "600 K": [0.0049, 0.049, 0.49, 4.4], "900 K": [0.0046, 0.046, 0.45, 4.2]}, "third": {"300 K": [0.0023, 0.022, 0.18, 0.54], "600 K": [0.0013, 0.012, 0.11, 0.61], "900 K": [0.00091, 0.009, 0.086, 0.61]}}, "fermi_level_below_the_valence_band_top_eV": {"300 K": [-0.12, -0.06, 0.0, 0.15], "600 K": [-0.3, -0.18, -0.05, 0.14], "900 K": [-0.48, -0.31, -0.12, 0.11]}, "conductivity_mass_in_electron_masses": {"300 K": [3.0, 3.0, 3.1, 4.7], "600 K": [3.7, 3.7, 3.8, 5.1], "900 K": [4.5, 4.5, 4.6, 5.9]}, "seebeck_mass_in_electron_masses": {"300 K": [2.3, 2.3, 2.2, 1.1], "600 K": [1.8, 1.8, 1.7, 1.3], "900 K": [1.5, 1.5, 1.5, 1.2]}, "highest_power_factor_over_relaxation_time_1e10_W_per_m_K2_s": {"300 K": 3.9, "600 K": 5.9, "900 K": 6.9}, "doping_at_that_power_factor_per_cm3": {"300 K": 1e+20, "600 K": 2e+20, "900 K": 3e+20}, "seebeck_coefficient_at_that_power_factor_microvolt_per_K": {"300 K": 176, "600 K": 185, "900 K": 187}, "gap_of_these_bands_eV": 3.54}, "ground_state": {"method": "r²SCAN", "program": "dft", "energy_above_hull_meV_per_atom": 4, "magnetic_order": "none"}, "notes_on_the_results": {"notes": ["HSE06's levels were calculated at every k-point. A rough fit to them, from r²SCAN's bands, served only to choose the first of those k-points.", "The bands have a gap of 3.54 eV, against a gap of 2.86 eV in r²SCAN.", "These bands leave out spin–orbit coupling, which in so large a cell could need more than the 108 GiB of memory that we gave a run. It would change the coefficient wherever it splits or moves a band's edge. In the DFT code's r²SCAN, the bands have a gap of 2.55 eV with it, and a gap of 2.86 eV without.", "The sums count the calculated bands' states within 1.2 eV of the band edges, with BoltzTraP2's limit on the Fermi function's argument (fd._FD_XMAX) set to 60. For the second set, our script finds the mean squared velocity at each energy in bins of 0.005 meV, on up to eight randomly shifted k-meshes.", "BoltzTraP2 interpolated the bands from 399 k-points that symmetry leaves distinct, and misses further points near the edges by about 2 meV. The crystal's lattice planes lie up to 16.1 Å apart, so each k-point near a band edge was put on a line of 16 across the zone, at right angles to those planes. As a check, the sums were repeated with lines of half as many, and with a Fourier series that is smoother from one line to the next, each time with other random shifts. That changes the given tables of Seebeck coefficients and conductivities by 3% or less, with a coefficient's size taken as at least 86 μV/K and at most 500.", "The values without an axis are for grains of all orientations side by side. In so low a symmetry the axes are the conductivity's principal ones, which are found anew at each doping and temperature. It can conduct under 5% as well along the third as it does at best, so the coefficient there is of little use.", "The remaining notes are on the crystal's structure and ground state.", "The ground state's band edges weren't searched for again with spin–orbit coupling, so its gap with that may be too wide.", "Without spin–orbit coupling, a wide gap in r²SCAN of an oxide of Bi is typically within about 10% of the measured edge of absorption."]}, "run_times": {"this_property": ["r²SCAN single point with band energies, 7 runs (56 atoms, 12 k-points): from 16 s (bands at 4 k-points) to 48 s (bands at 45 k-points) on 16 vCPUs (AMD EPYC), summing to 3.5 min.", "Gaussian-process model of a hybrid's correction to the bands, 4 runs: 1 to 3 s each on 4 vCPUs (AMD EPYC), summing to 8 s.", "HSE06 single point with band energies, 7 runs (56 atoms, 9 k-points, bands at 6 k-points, light settings): 38 to 52 s each on 32 vCPUs (AMD EPYC), summing to 5.2 min.", "HSE06 single point with band energies, 26 runs (56 atoms, 9 k-points, light settings): from 95 s (bands at 16 k-points) to 6.6 min (bands at 15 k-points) on 32 vCPUs (Intel Xeon), summing to 97 min.", "BoltzTraP2, band interpolation and Boltzmann transport, 3 runs (56 atoms, 26 bands): from 23 s (205 irreducible k-points) to 36 s (399 irreducible k-points) on 4 vCPUs (Intel Xeon), summing to 85 s.", "Together these used 56 vCPU-hours."]}}